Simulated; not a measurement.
{"formula": "CaYb(CN2)I2", "space_group": "Cm", "property": "effective masses", "method": {"name": "r²SCAN+rVV10 without spin–orbit coupling or phonons, as the bare bands' conductivity masses, averaged over each edge's carriers at 300 K", "program": "The DFT code and BoltzTraP2 26.3.1"}, "notes": ["The layers lie in the ab plane.", "A carrier's mass is the harmonic mean over directions.", "The distance to the next band is the least at one k-point, among the states within 0.1 eV of the edge.", "Spin–orbit coupling on its heavy atoms can change the masses markedly.", "Values are capped at 50 mₑ. A heavier mass is only rough, and the interpolation's noise can make it far too light.", "Coordinates of k are in the reciprocal axes of the conventional cell.", "The remaining notes are on the crystal's structure and ground state.", "r²SCAN binds trivalent Yb too weakly, by about 0.6 eV for each Yb atom beyond its usual error, and divalent YbCl₂ by 0.4, in our tests against measurement.", "r²SCAN puts ytterbium's filled 4f states too high, so the real gap may be much wider than r²SCAN's.", "With spin–orbit coupling a gap in r²SCAN+rVV10 is usually too narrow, so it needn't be nearer the real one than the gap without."], "caution": "Some of these results are doubtful; see the notes after them.", "structure": {"cell": {"a": 9.236, "b": 4.073, "c": 9.376, "beta": 95.95}, "sites": [["Ca", "2a", 0, 0, 0], ["Yb", "2a", 0.3795, 0, 0.675], ["C", "2a", 0.6893, 0, 0.8358], ["N", "2a", 0.5664, 0, 0.8751], ["N", "2a", 0.8125, 0, 0.7968], ["I", "2a", 0.063, 0, 0.5126], ["I", "2a", 0.3168, 0, 0.1638]], "relaxed_in": "r²SCAN+rVV10", "starting_structure": "a calculated one from the Open Quantum Materials Database"}, "values": {"electron_mass_mₑ": 0.82, "electron_masses_by_direction_mₑ": {"at 2° from the normal to the bc plane": 0.4, "along b": 1.4, "at 2° from c": 2.1}, "electron_mass_within_layers_mₑ": 0.64, "electron_density_of_states_mass_mₑ": 1.1, "effective_density_of_conduction_states_at_300_K_per_cm3": 2.9e+19, "conduction_bottom_at": "Γ", "distance_to_the_next_conduction_band_eV": 0.14, "hole_mass_mₑ": "over 50", "hole_masses_by_direction_mₑ": {"along b": "over 50", "along a": "over 50", "normal to the ab plane": "over 50"}, "hole_mass_within_layers_mₑ": "over 50", "hole_density_of_states_mass_mₑ": "over 50", "valence_top_at": "near k = (0, 0.18, 0)", "distance_to_the_next_valence_band_eV": 0.0}, "ground_state": {"method": "r²SCAN+rVV10", "program": "dft", "energy_above_hull_meV_per_atom": 23, "magnetic_order": "none"}, "notes_on_the_results": {"notes": ["Holes, whose edge lies at a point near k = (0, 0.18, 0): 110 mₑ along b, 180 along a and 5400 normal to the ab plane, with a harmonic mean of 200. Within the layers the mass runs from 110 mₑ along b to 180 along a, with a harmonic mean of 140. Their density-of-states mass, with all bands and valleys, is 57 mₑ. At the edge's own wavevector, the next band lies 0.05 eV lower. Among the states within 0.1 eV of the edge, that vertical distance falls to zero.", "The gap of these bands, 1.03 eV, is well under HSE06's, 3.07, so their edges may be other states than the real ones, or have other shapes.", "r²SCAN+rVV10 puts ytterbium's filled 4f states too high, so the holes here may be theirs where a real crystal's aren't."], "on_the_method": {"known_error": "We have no test on bands as narrow as its holes', whose masses depend strongly on the functional, and whose real carriers often hop as small polarons."}}, "run_times": {"this_property": ["r²SCAN+rVV10 single point with band energies, 2 runs (7 atoms, 48 k-points): 17 s (bands at 1 k-point) and 41 s (bands at 86 k-points) on 4 vCPUs (Intel Xeon).", "r²SCAN+rVV10 single point with band energies, 4 runs (7 atoms, 48 k-points): from 13 s (bands at 263 k-points) to 22 s (bands at 320 k-points) on 16 vCPUs (Intel Xeon), summing to 68 s.", "BoltzTraP2, band interpolation and Boltzmann transport (7 atoms, 9 bands, 605 irreducible k-points): 9 s on 4 vCPUs (AMD EPYC).", "Together these used 23 vCPU-minutes."]}}